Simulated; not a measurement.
{"property": "energy of a planar fault", "host": "C", "host_structure": "diamond-cubic", "fault": "coherent twin boundary on (1 1 1)", "condition": "10×10²⁰ free electrons per cm³", "series": ["The coherent twin boundary on (1 1 1) in diamond-cubic C, by free carriers"], "definition": "The energy is the excess over the perfect crystal, for each unit of the fault's area. The carriers have a uniform background of opposite charge in place of dopants, in the neutral crystal's lattice. The smearing weakens their binding, and a deep level can draw only on the carriers of this short cell.", "method": "r²SCAN, with plane waves and PAW, in a periodic cell of 68 atoms with no vacuum, and two boundaries in its 70 Å. The stacking defines the structure, so none was searched for. The atoms and the cell relaxed along the normal, keeping the threefold symmetry. The plane waves faded out smoothly about a cutoff of 390 eV, with Gaussian smearing of 0.1 eV, and energies are taken to zero width. It was relaxed on 20×20×1 k-points, and its energy is on 40×40×2. The DFT code's search for lower electronic states ran on each final structure, and included magnetic ones. HSE06, PBEsol and LDA repeated it as single points on r²SCAN's structures, at 390, 390 and 390 eV. The structures were scaled by 0.998 for PBEsol and 0.992 for LDA, which brings the pure host to that functional's own volume. HSE06 took the coarser mesh, and its energies add r²SCAN's change from that to the finer one. There is no spin–orbit coupling, and no vibration or temperature. Neighbours are listed out to 1.88 Å, or to 1.22 times the nearest one's distance if that is more.", "known_errors": "Against measured intrinsic, I2 and single Shockley faults in 20 semiconductors, the median error was 10% (6 mJ/m²) in r²SCAN, 11% in HSE06, 18% in PBEsol and 29% in LDA. r²SCAN missed by a factor of 1.7 to 4.6 in ZnO, where it was low, and in GaN, InN, BeO, ZnS and ZnSe, where it was high. Other stackings' energies weren't checked. Cells half as long again moved 14 faults' energies by 1.2 mJ/m² (0.5%) on average, and at most by 9 (2.5%). The effect of strain or of carriers hasn't been checked against measurements.", "fault_energy_mJ_per_m2": {"r2SCAN": 157, "HSE06": 168, "PBEsol": 132, "LDA": 143}, "agreement": "The methods agree on the sign. They span 36, or 24% of their mean size.", "at_the_fault_r2SCAN": {"energy_for_each_cell_of_the_plane_meV": 53.8, "area_of_that_cell_ang2": 5.49, "on_the_coarser_mesh_mJ_per_m2": 156, "expansion_along_the_normal_ang": 0.026, "layers_by_cubic_or_hexagonal_stacking": "cccccccchcccccccccccccccchcccccccc", "nearest_inequivalent_atoms": [{"element": "C", "height_ang": -5.41, "stacking": "cubic", "neighbours_ang": "4 C at 1.541", "bader_charge_e": -0.01}, {"element": "C", "height_ang": -4.89, "stacking": "cubic", "neighbours_ang": "4 C at 1.541", "bader_charge_e": -0.01}, {"element": "C", "height_ang": -3.35, "stacking": "cubic", "neighbours_ang": "4 C at 1.541", "bader_charge_e": 0.0}, {"element": "C", "height_ang": -2.84, "stacking": "cubic", "neighbours_ang": "4 C at 1.541", "bader_charge_e": 0.0}, {"element": "C", "height_ang": -1.3, "stacking": "cubic", "neighbours_ang": "4 C at 1.542", "bader_charge_e": 0.0}, {"element": "C", "height_ang": -0.78, "stacking": "hexagonal", "neighbours_ang": "3 C at 1.543, 1 C at 1.564", "bader_charge_e": -0.01}]}, "perfect_crystal_r2SCAN": {"space_group": "Fd-3m (227)", "unstrained_cell_to_which_the_indices_refer": {"a_ang": 3.56, "b_ang": 3.56, "c_ang": 3.56, "alpha": 90.0, "beta": 90.0, "gamma": 90.0}, "bulk_modulus_at_fixed_shape_and_sites_GPa": 452, "unstrained_gap_eV": 4.36, "atoms": [{"element": "C", "neighbours_ang": "4 C at 1.541", "bader_charge_e": -0.01}]}, "structure_r2SCAN": {"space_group": "P6_3/mmc (194)", "cell_ang": [[2.517, 0.0, 0.0], [1.259, 2.18, 0.0], [0.0, 0.0, 69.93]], "atoms_ang": ["C 0.000 0.000 -0.026", "C 0.000 0.000 1.516", "C 2.517 1.453 2.030", "C 2.517 1.453 3.571", "C 1.259 0.727 4.085", "C 1.259 0.727 5.626", "C 0.000 0.000 6.140", "C 0.000 0.000 7.682", "C 2.517 1.453 8.195", "C 2.517 1.453 9.737", "C 1.259 0.727 10.251", "C 1.259 0.727 11.792", "C 0.000 0.000 12.306", "C 0.000 0.000 13.847", "C 2.517 1.453 14.361", "C 2.517 1.453 15.900", "C 1.259 0.727 16.418", "C 1.259 0.727 17.982", "C 2.517 1.453 18.499", "C 2.517 1.453 20.039", "C 0.000 0.000 20.553", "C 0.000 0.000 22.094", "C 1.259 0.727 22.608", "C 1.259 0.727 24.149", "C 2.517 1.453 24.663", "C 2.517 1.453 26.204", "C 0.000 0.000 26.718", "C 0.000 0.000 28.260", "C 1.259 0.727 28.773", "C 1.259 0.727 30.315", "C 2.517 1.453 30.829", "C 2.517 1.453 32.370", "C 0.000 0.000 32.884", "C 0.000 0.000 34.426", "C 1.259 0.727 34.939", "C 1.259 0.727 36.481", "C 2.517 1.453 36.995", "C 2.517 1.453 38.536", "C 0.000 0.000 39.050", "C 0.000 0.000 40.591", "C 1.259 0.727 41.105", "C 1.259 0.727 42.647", "C 2.517 1.453 43.160", "C 2.517 1.453 44.702", "C 0.000 0.000 45.216", "C 0.000 0.000 46.757", "C 1.259 0.727 47.271", "C 1.259 0.727 48.812", "C 2.517 1.453 49.326", "C 2.517 1.453 50.865", "C 0.000 0.000 51.383", "C 0.000 0.000 52.947", "C 2.517 1.453 53.464", "C 2.517 1.453 55.004", "C 1.259 0.727 55.518", "C 1.259 0.727 57.059", "C 0.000 0.000 57.573", "C 0.000 0.000 59.114", "C 2.517 1.453 59.628", "C 2.517 1.453 61.170", "C 1.259 0.727 61.683", "C 1.259 0.727 63.225", "C 0.000 0.000 63.738", "C 0.000 0.000 65.280", "C 2.517 1.453 65.794", "C 2.517 1.453 67.335", "C 1.259 0.727 67.849", "C 1.259 0.727 69.391"]}, "notes_on_the_results": {"doubts": ["In HSE06 the DFT code warned of excitonic_instability. That is a numerical caution on a cell with little or no gap, and not a finding."]}, "run_times": ["r²SCAN relaxation of the perfect crystal, in the DFT code (2 atoms): 6 s on 8 vCPUs (AMD EPYC).", "r²SCAN relaxation of a fault, with single points of it and of the perfect crystal, in the DFT code (68 atoms): 701 s on 16 vCPUs (Intel Xeon 6975P-C).", "HSE06 single points on r²SCAN's structures, in the DFT code (68 atoms): 1,204 s on 32 vCPUs (AMD EPYC 9755).", "PBEsol search for the perfect crystal's volume, in the DFT code (2 atoms): 3 s on 8 vCPUs (AMD EPYC).", "PBEsol single points on r²SCAN's structures, in the DFT code (68 atoms): 557 s on 16 vCPUs (AMD EPYC 9755).", "LDA search for the perfect crystal's volume, in the DFT code (2 atoms): 3 s on 8 vCPUs (AMD EPYC).", "LDA single points on r²SCAN's structures, in the DFT code (68 atoms): 424 s on 16 vCPUs (Intel Xeon 6975P-C)."]}